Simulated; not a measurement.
{"material": "amorphous SiO₂/largely crystalline HfO₂ with an oxide layer of 75% V and 25% Ta", "family": "dipole layers between amorphous silica and largely crystalline hafnia", "design": {"dopant": "Ta", "codopant": "V", "share": 75}, "added_cations_1e14_per_cm2": {"Ta": 1.81, "V": 5.44}, "method": "Learned potentials made this structure. NEP89 quenched the two films, and PET-MAD relaxed them, and then, with every mass set to 25 u, melted the middle of the stack at 5000 K, held it at 3200 K for 4.5 ps, cooled it to 1400 K in 9 ps and then to 100 K, and relaxed it. r²SCAN at 500 eV (PAW, Γ point, dipole correction) then relaxed it for up to 12 steps, towards 0.12 eV/Å. Atoms tagged 0 stayed where the potentials put them, and those tagged 2 moved as one body. The undoped stacks' and crystalline oxides' values were calculated beforehand in the DFT code, with the same PAW files. A threshold shift is the vacuum step of a blank, which is the same stack with a layer of HfO₂, less this stack's.", "check_against_measurements": "This method missed its check: for six elements, differences between mean shifts were 0.32 V off, where 0.25 was allowed and predicting no change gives 0.44. That supports a large change's direction, and not its size. The other quantities are unchecked. No measured shift was compared for V.", "limits": "There is no silicon channel, gate metal or fixed charge, and the layer was put at the interface by hand. The potentials have no explicit long-range electrostatics. PET-MAD's energies favour large dipoles more than r²SCAN's do, so it probably exaggerates differences between layers. The slab's free faces can set its gap. The melt's height is fixed by an assumed volume for each oxide, which the added thickness mostly repeats.", "note": "This is one small glass. Its step scatters from glass to glass by 0.6 to 1.2 V, depending on the layer, so only the mean of many is a prediction. A state's shares are as the DFT code divides it among the atoms, and another division would give other shares.", "zero_of_the_shifts": "The blank only adds HfO₂ to HfO₂, which should shift nothing, yet its vacuum step lies 0.26 ± 0.05 V from that of the stack with no layer, for an unknown cause. So the zero of these shifts is unsure by about that much, and those from the blank were mostly more negative than the measured ones.", "threshold_shift_of_all_cells_V": {"mean": -0.383, "standard_error": 0.068, "cells": 124, "mean_from_the_stack_with_no_layer": -0.123}, "r2SCAN": {"vacuum_step_hafnia_less_silica_eV": -1.556, "slab_gap_eV": 2.262, "highest_filled_state_shares": {"Si": 0.0, "O": 0.95, "Hf": 0.05, "V": 0.01, "Ta": 0.0}, "lowest_empty_state_shares": {"Si": 0.0, "O": 0.25, "Hf": 0.02, "V": 0.71, "Ta": 0.01}, "threshold_shift_V": -0.31, "largest_force_left_eV_per_angstrom": 0.101, "dopants": {"Ta": {"effective_coordination_number": 5.22, "oxygen_bond_angstrom": 1.948, "share_of_its_oxygens_on_Si": 0.4, "share_of_its_oxygens_on_Hf": 0.1}, "V": {"effective_coordination_number": 3.76, "oxygen_bond_angstrom": 1.703, "share_of_its_oxygens_on_Si": 0.14, "share_of_its_oxygens_on_Hf": 0.5}}, "Si_O_Si_bridges": 43, "oxygens_on_one_Si": 10, "O_O_bonds": 0}, "structure_from_the_learned_potentials": {"cell_angstrom": [10.5, 10.5, 30.0], "elements": "Si O O O O Si O Si O O O O O O O O Si O O O O Si Si O Si Si Si Si O O O O O O O O O Si O O O Si Si O O O Si O Si Si Si Si O O Si O O O O O O O Si Si O O Si Si O Si O O O O O O O Hf O O O O O O Hf Hf Hf Hf Hf Hf Hf O O Hf Hf Hf Hf Hf Hf Hf Hf Hf Hf O O O O O Hf O O O Hf O O Hf O O O O O O O O O O O O O Hf O O Hf O O O O O Hf O O O O O V O O O O O O O Ta V V O V O O O O O V O O O V O Ta O O O", "tags": "0000011001100101111111111000100010000001101111100111010010010100111111102211121211121211122221211111122122122111212211122212221222112222111221121111111111111111111111111111", "positions_angstrom": [[9.438, 1.567, 7.353], [3.667, 6.087, 7.512], [10.252, 8.343, 5.732], [7.912, 2.169, 7.506], [0.241, 3.894, 8.634], [9.381, 8.234, 12.957], [3.429, 4.172, 15.002], [0.986, 3.529, 7.261], [6.335, 0.138, 7.267], [6.978, 5.719, 11.566], [3.374, 1.666, 13.96], [3.45, 8.221, 9.036], [4.907, 9.695, 5.376], [8.741, 1.415, 13.242], [9.073, 8.654, 8.232], [1.158, 5.732, 13.47], [1.031, 6.416, 11.975], [7.47, 0.748, 10.963], [0.919, 5.44, 10.685], [5.792, 0.637, 13.973], [9.078, 9.56, 15.804], [6.39, 6.94, 10.664], [8.726, 0.482, 11.945], [10.049, 7.144, 11.95], [10.18, 4.958, 9.713], [6.342, 1.71, 7.623], [2.511, 9.424, 8.446], [1.383, 8.343, 5.936], [8.402, 7.369, 13.923], [2.467, 2.821, 7.383], [5.47, 8.047, 7.316], [5.261, 2.635, 6.806], [8.516, 9.436, 12.375], [9.355, 0.16, 6.572], [1.267, 4.969, 6.587], [10.402, 2.577, 6.497], [9.43, 6.233, 8.972], [3.481, 10.419, 5.787], [10.253, 1.352, 8.747], [1.751, 10.338, 9.541], [5.511, 6.467, 9.372], [2.72, 5.62, 6.266], [3.431, 2.532, 15.353], [9.06, 4.26, 10.639], [5.835, 1.777, 9.164], [3.777, 9.807, 12.837], [8.649, 2.761, 14.133], [7.583, 8.795, 5.987], [6.082, 9.27, 6.452], [6.212, 1.751, 10.725], [4.44, 0.782, 13.064], [9.174, 7.8, 9.544], [2.229, 6.995, 5.502], [10.159, 0.742, 11.214], [9.071, 9.065, 6.643], [2.196, 9.582, 5.217], [7.374, 2.508, 15.131], [1.453, 8.596, 7.542], [3.56, 4.339, 5.599], [7.718, 7.783, 10.255], [3.37, 10.364, 7.428], [10.194, 8.975, 10.17], [4.518, 7.212, 8.325], [3.714, 2.834, 6.286], [4.246, 5.829, 12.793], [8.33, 4.007, 13.13], [6.255, 1.372, 15.328], [7.78, 4.305, 11.627], [9.965, 2.946, 15.034], [0.154, 0.071, 9.822], [4.903, 1.314, 11.599], [3.457, 1.497, 5.356], [0.278, 9.836, 22.756], [3.782, 2.062, 22.965], [1.468, 8.377, 20.89], [5.589, 8.031, 14.068], [1.609, 0.796, 19.971], [7.28, 0.59, 24.345], [5.329, 3.421, 13.278], [7.276, 9.836, 22.758], [1.196, 4.944, 16.585], [5.216, 3.173, 21.133], [9.196, 3.188, 21.128], [5.528, 6.997, 24.776], [7.14, 6.563, 20.653], [3.78, 0.589, 24.344], [0.238, 4.902, 20.654], [7.187, 9.842, 20.622], [3.587, 1.35, 20.769], [2.029, 8.428, 23.241], [9.029, 3.181, 23.26], [9.027, 4.555, 24.73], [2.03, 1.74, 24.78], [7.828, 9.046, 17.424], [5.529, 8.427, 23.241], [10.369, 1.754, 19.872], [0.12, 3.268, 16.887], [7.146, 2.619, 20.505], [5.303, 0.74, 18.063], [3.723, 4.761, 20.69], [2.124, 0.608, 17.795], [7.278, 5.847, 24.355], [3.778, 5.847, 24.355], [0.295, 3.583, 19.116], [9.028, 6.996, 24.776], [5.527, 9.801, 24.708], [8.792, 4.072, 17.215], [2.027, 4.555, 24.729], [5.53, 3.179, 23.261], [8.455, 0.999, 20.151], [2.977, 7.474, 14.41], [3.08, 4.565, 18.662], [0.278, 5.846, 24.354], [7.402, 4.558, 19.66], [3.777, 4.587, 22.776], [0.28, 0.59, 24.344], [2.001, 5.627, 21.087], [7.044, 7.572, 16.32], [6.688, 0.312, 16.484], [0.278, 4.588, 22.774], [5.528, 4.555, 24.729], [7.279, 4.589, 22.775], [6.118, 4.93, 17.248], [0.279, 2.065, 22.965], [9.032, 9.8, 24.709], [2.027, 6.996, 24.774], [2.368, 3.003, 21.153], [3.779, 7.31, 22.959], [0.278, 7.31, 22.957], [9.029, 8.426, 23.241], [5.345, 5.83, 20.648], [1.667, 9.081, 18.355], [2.031, 3.179, 23.261], [9.03, 1.739, 24.783], [7.278, 7.31, 22.958], [7.281, 2.065, 22.966], [9.505, 9.33, 18.417], [8.889, 8.747, 21.145], [9.981, 7.903, 19.666], [5.532, 1.739, 24.783], [2.03, 9.802, 24.709], [6.023, 8.298, 21.108], [3.722, 1.808, 18.855], [3.774, 9.835, 22.756], [2.343, 5.97, 18.175], [0.688, 6.338, 18.899], [7.898, 7.487, 18.993], [3.069, 6.543, 16.735], [6.734, 3.215, 11.11], [0.512, 7.454, 15.866], [5.802, 0.892, 20.58], [6.655, 2.427, 18.479], [1.794, 6.233, 15.234], [7.235, 4.073, 17.963], [4.828, 4.763, 13.95], [6.302, 5.514, 14.663], [0.151, 9.15, 15.429], [2.215, 2.267, 16.402], [4.923, 2.123, 16.038], [3.838, 10.373, 17.144], [3.298, 7.065, 19.242], [2.285, 7.447, 11.808], [6.829, 7.15, 14.704], [9.267, 6.211, 20.791], [5.34, 7.86, 11.484], [1.244, 10.238, 15.993], [2.623, 8.637, 19.668], [0.17, 8.957, 13.688], [3.894, 7.917, 12.756], [6.462, 9.716, 18.711], [0.105, 1.451, 17.876], [3.76, 9.851, 19.981]]}, "structure_after_r2SCAN": {"cell_angstrom": [10.5, 10.5, 30.0], "elements": "Si O O O O Si O Si O O O O O O O O Si O O O O Si Si O Si Si Si Si O O O O O O O O O Si O O O Si Si O O O Si O Si Si Si Si O O Si O O O O O O O Si Si O O Si Si O Si O O O O O O O Hf O O O O O O Hf Hf Hf Hf Hf Hf Hf O O Hf Hf Hf Hf Hf Hf Hf Hf Hf Hf O O O O O Hf O O O Hf O O Hf O O O O O O O O O O O O O Hf O O Hf O O O O O Hf O O O O O V O O O O O O O Ta V V O V O O O O O V O O O V O Ta O O O", "tags": "0000011001100101111111111000100010000001101111100111010010010100111111102211121211121211122221211111122122122111212211122212221222112222111221121111111111111111111111111111", "positions_angstrom": [[9.438, 1.567, 7.353], [3.667, 6.087, 7.512], [10.252, 8.343, 5.732], [7.912, 2.169, 7.506], [0.241, 3.894, 8.634], [9.402, 8.296, 12.986], [3.436, 4.226, 15.008], [0.986, 3.529, 7.261], [6.335, 0.138, 7.267], [7.011, 5.751, 11.564], [3.404, 1.698, 13.99], [3.45, 8.221, 9.036], [4.907, 9.695, 5.376], [8.807, 1.422, 13.287], [9.073, 8.654, 8.232], [1.159, 5.738, 13.5], [1.034, 6.426, 12.008], [7.504, 0.835, 10.997], [0.889, 5.445, 10.72], [5.794, 0.638, 14.046], [9.138, 9.548, 15.946], [6.405, 6.958, 10.662], [8.757, 0.521, 11.964], [10.078, 7.197, 11.996], [10.174, 4.954, 9.717], [6.342, 1.71, 7.623], [2.511, 9.424, 8.446], [1.383, 8.343, 5.936], [8.436, 7.436, 13.974], [2.467, 2.821, 7.383], [5.47, 8.047, 7.316], [5.261, 2.635, 6.806], [8.52, 9.47, 12.368], [9.355, 0.16, 6.572], [1.267, 4.969, 6.587], [10.402, 2.577, 6.497], [9.43, 6.233, 8.972], [3.481, 10.419, 5.787], [10.253, 1.352, 8.747], [1.759, 10.343, 9.541], [5.516, 6.48, 9.38], [2.72, 5.62, 6.266], [3.442, 2.582, 15.374], [9.044, 4.241, 10.622], [5.839, 1.763, 9.173], [3.794, 9.803, 12.892], [8.655, 2.786, 14.142], [7.583, 8.795, 5.987], [6.082, 9.27, 6.452], [6.209, 1.78, 10.737], [4.459, 0.782, 13.114], [9.181, 7.805, 9.541], [2.229, 6.995, 5.502], [10.182, 0.753, 11.217], [9.071, 9.065, 6.643], [2.196, 9.582, 5.217], [7.386, 2.523, 15.14], [1.453, 8.596, 7.542], [3.56, 4.339, 5.599], [7.726, 7.806, 10.251], [3.37, 10.364, 7.428], [10.207, 8.981, 10.164], [4.518, 7.212, 8.325], [3.714, 2.834, 6.286], [4.345, 5.824, 12.728], [8.312, 4.002, 13.112], [6.259, 1.407, 15.38], [7.767, 4.316, 11.611], [9.952, 3.034, 15.062], [0.165, 0.077, 9.825], [4.935, 1.314, 11.65], [3.457, 1.497, 5.356], [0.228, 9.968, 22.849], [3.733, 2.194, 23.057], [1.391, 8.492, 20.963], [5.647, 8.081, 14.074], [1.566, 0.931, 20.015], [7.232, 0.721, 24.438], [5.381, 3.457, 13.353], [7.227, 9.967, 22.851], [1.186, 4.979, 16.641], [5.168, 3.291, 21.217], [9.16, 3.315, 21.212], [5.479, 7.128, 24.869], [7.096, 6.704, 20.756], [3.731, 0.72, 24.436], [0.175, 4.989, 20.733], [7.154, 9.981, 20.706], [3.549, 1.479, 20.848], [1.98, 8.559, 23.334], [8.98, 3.312, 23.353], [8.978, 4.686, 24.822], [1.981, 1.871, 24.873], [7.812, 9.125, 17.526], [5.48, 8.558, 23.333], [10.312, 1.846, 19.888], [0.055, 3.349, 16.93], [7.101, 2.77, 20.588], [5.304, 0.854, 18.156], [3.67, 4.899, 20.788], [2.13, 0.707, 17.856], [7.229, 5.978, 24.448], [3.729, 5.978, 24.447], [0.228, 3.682, 19.166], [8.979, 7.127, 24.868], [5.478, 9.932, 24.8], [8.743, 4.171, 17.25], [1.978, 4.686, 24.822], [5.481, 3.31, 23.354], [8.392, 1.135, 20.247], [3.113, 7.337, 14.435], [3.045, 4.672, 18.76], [0.229, 5.977, 24.446], [7.382, 4.68, 19.729], [3.728, 4.718, 22.868], [0.231, 0.721, 24.436], [1.933, 5.732, 21.163], [7.048, 7.664, 16.358], [6.7, 0.388, 16.568], [0.229, 4.719, 22.867], [5.479, 4.686, 24.822], [7.23, 4.72, 22.867], [6.066, 5.056, 17.33], [0.23, 2.196, 23.058], [8.983, 9.931, 24.801], [1.978, 7.127, 24.867], [2.336, 3.127, 21.238], [3.73, 7.442, 23.052], [0.229, 7.441, 23.05], [8.98, 8.557, 23.334], [5.32, 5.939, 20.772], [1.644, 9.181, 18.428], [1.982, 3.31, 23.353], [8.981, 1.87, 24.875], [7.229, 7.441, 23.05], [7.232, 2.196, 23.059], [9.433, 9.493, 18.61], [8.823, 8.841, 21.248], [9.944, 8.015, 19.791], [5.483, 1.871, 24.876], [1.981, 9.933, 24.802], [5.985, 8.432, 21.192], [3.71, 1.913, 18.932], [3.725, 9.966, 22.848], [2.296, 6.078, 18.285], [0.629, 6.437, 18.968], [7.872, 7.573, 19.061], [2.994, 6.648, 16.849], [6.671, 3.271, 11.098], [0.581, 7.49, 15.822], [5.752, 1.015, 20.621], [6.638, 2.561, 18.55], [1.83, 6.199, 15.266], [7.197, 4.205, 18.034], [4.866, 4.818, 13.966], [6.317, 5.564, 14.72], [0.195, 9.194, 15.46], [2.234, 2.318, 16.428], [4.932, 2.183, 16.068], [3.846, 10.457, 17.249], [3.262, 7.165, 19.369], [2.312, 7.433, 11.848], [6.865, 7.203, 14.753], [9.228, 6.319, 20.893], [5.364, 7.886, 11.49], [1.289, 10.274, 16.038], [2.574, 8.742, 19.757], [0.167, 9.068, 13.712], [3.936, 7.91, 12.775], [6.444, 9.822, 18.796], [0.072, 1.54, 17.906], [3.697, 9.964, 20.082]]}, "run_times": ["melt and quench of 2 cells with the learned potential PET-MAD, 64 runs (172 atoms): 4,335 to 5,712 s each on 4 vCPUs (AMD EPYC).", "r²SCAN relaxation, 128 runs (172 atoms): 114 to 1,247 s each on 16 vCPUs (AMD EPYC, Intel Xeon).", "HSE06 single point, 4 runs (172 atoms): 740 to 2,369 s each on 16 vCPUs (AMD EPYC, Intel Xeon)."]}